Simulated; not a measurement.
{"formula": "ZnAl5", "space_group": "Cm", "property": "orbital make-up of the electronic states", "method": {"name": "r²SCAN, with Löwdin's projections of the states", "program": "our DFT code", "known_error": "In our tests on 61 crystals, our DFT code and VASP agreed within 0.05 eV on a centre and 1 point on a share nine times in ten, but another choice of orbitals often changes a share by 10 to 60% of itself, and typically moves a centre by 0.1 eV, or by 0.3 for an early metal's d and 0.7 for a metal's p."}, "notes": ["Our DFT code projects the states on free atoms' orbitals, made orthogonal by Löwdin's method, and our own script averages over energy, so counts and shares are approximate.", "A shell's centre is the mean energy of the middle 80% of its filled states, over all its element's atoms, and its marks are the means around their 10% and 90% points. Its count includes its share of the bonds, so a formally empty shell has one too.", "In our tests against measurement (in arXiv:1505.05245 and arXiv:2007.11150), r²SCAN put the d states of Zn and Cd 1.6 to 3.2 eV too high.", "Energies are from the Fermi level, and states are counted down to −17 eV. A shell may have gaps between its marks, so its centre is a mean and needn't be a level. Weight in a distant band can pull a mark far out, and the centre too.", "Densities of states are of both spins, and are converged to about 5%, except beside narrow peaks and in dips. Those at the Fermi level are averaged over about 0.1 eV, so beside a steep edge they take in its tail."], "caution": "Some of these results are doubtful; see the notes after them.", "values": {"filled_shells": {"Zn 3d": {"electrons_per_atom": 9.9, "centre_eV": -7.94, "lower_mark_eV": -8.3, "upper_mark_eV": -7.5}, "Al 3p": {"electrons_per_atom": 2.2, "centre_eV": -4.59, "lower_mark_eV": -9.1, "upper_mark_eV": -0.9}}, "states_at_the_fermi_level_per_eV_per_atom": 0.38, "mean_states_per_eV_per_atom_in_ranges_from_the_fermi_level": {"−1.5 to 0 eV": 0.35, "−0.3 to 0 eV": 0.36, "0 to 0.3 eV": 0.38, "0 to 1.5 eV": 0.39}, "shares_at_the_fermi_level_percent": {"Al 3p": 57, "Zn 3d": 1, "the rest": 42}, "states_at_the_fermi_level_per_eV_per_atom_of_its_element": {"Zn 3d": 0.016, "Al 3p": 0.26}}, "structure": {"cell": {"a": 10.519, "b": 2.803, "c": 6.715, "beta": 106.49}, "sites": [["Zn", "2a", 0, 0, 0], ["Al", "2a", 0.0558, 0, 0.6094], ["Al", "2a", 0.3347, 0, 0.6682], ["Al", "2a", 0.3887, 0, 0.2751], ["Al", "2a", 0.6664, 0, 0.3305], ["Al", "2a", 0.721, 0, 0.9427]], "relaxed_in": "r²SCAN", "starting_structure": "a calculated one from the Alexandria database"}, "ground_state": {"method": "r²SCAN", "program": "our DFT code", "energy_above_hull_meV_per_atom": 60, "magnetic_order": "none"}, "notes_on_the_results": {"notes": ["Within 1.5 eV of the Fermi level the density of states, per eV and atom and averaged over about 0.1 eV, is highest (0.41) at +1.25 eV. Within 1.5 eV of the Fermi level it is lowest (0.33) at −0.30 eV.", "The rest of the states lies in shells that aren't named, such as most elements' outer s, or in no orbital, as between the atoms. At the Fermi level it is so large that the named shells are a poor description. Most metals' empty p shells aren't projected on, so their neighbours' counts and shares take in part of that weight.", "The remaining notes are on the crystal's structure and ground state.", "Another structure of this formula, one from Alexandria in space group P4/mmm, lies 44 meV per atom below the crystal."]}, "run_times": {"this_property": ["Our DFT code, r²SCAN single point with density of states (6 atoms, 1,014 k-points, 5,760-point k-mesh for the density of states): 48 s on 16 vCPUs (Intel Xeon)."]}}